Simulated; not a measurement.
{"formula": "Pt3Ag2Au", "space_group": "P-3m1", "property": "plasma frequency and Fermi velocity", "method": {"name": "r²SCAN", "program": "The DFT code and BoltzTraP2 26.3.1", "known_error": "In our tests on 28 metals, its plasma frequencies missed the measured ones by 13% in the median and were mostly too high, most of all in the magnets Fe and FeSn, at 1.7 and 2.6 times the measured."}, "notes": ["BoltzTraP2 interpolated the bands from 231 irreducible k-points. The sums over the Fermi surface are at 300 K, without spin–orbit coupling. The plasma frequency is Drude's, unscreened. All electrons are taken to have one mean free path λ, which isn't calculated. Correlations that make electrons heavier are left out."], "structure": {"cell": {"a": 2.8, "c": 14.24}, "sites": [["Pt", "1a", 0, 0, 0], ["Pt", "2d", "1/3", "2/3", 0.3318], ["Ag", "2d", "1/3", "2/3", 0.8337], ["Au", "1b", 0, 0, 0.5]], "relaxed_in": "r²SCAN", "starting_structure": "a calculated one from the Open Quantum Materials Database"}, "values": {"plasma_frequency_eV": 6.95, "rms_fermi_velocity_1e5_m_per_s": 8.57, "resistivity_times_mean_free_path_1e-16_ohm_m2": 8.89, "lowest_plasma_frequency_eV": 5.07, "highest_plasma_frequency_eV": 7.72, "resistivity_times_mean_free_path_along_best_axis_1e-16_ohm_m2": 7.17, "resistivity_times_mean_free_path_along_worst_axis_1e-16_ohm_m2": 17.1}, "ground_state": {"method": "r²SCAN", "program": "dft", "energy_above_hull_meV_per_atom": 16, "magnetic_order": "none"}, "notes_on_the_results": {"notes": ["The plasma frequency is 7.72 eV in the ab plane and 5.07 along c, with a root mean square of 6.95. On their own k-mesh, these sums have 0.41 states per eV and atom at the Fermi level.", "The resistivity times λ is 7.17 × 10⁻¹⁶ Ω m² in the ab plane and 17.1 along c, with a harmonic mean of 8.89."]}, "run_times": {"this_property": ["r²SCAN single point with band energies, 3 runs (6 atoms, 576 k-points): from 13 s (bands at 101 k-points) to 24 s (bands at 320 k-points) on 4 vCPUs (AMD EPYC), summing to 56 s.", "BoltzTraP2, band interpolation and Boltzmann transport, 2 runs (6 atoms, 10 bands): 23 s (101 irreducible k-points) and 24 s (231 irreducible k-points) on 4 vCPUs (Intel Xeon).", "Together these used 6.9 vCPU-minutes."]}}